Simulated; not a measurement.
{"formula": "Na2CdGe2Se6", "space_group": "Cc", "property": "an insulator's quasiparticle gap, with spin–orbit coupling", "method": {"name": "G₀W₀ with spin–orbit coupling, starting from the crystal as relaxed in r²SCAN+rVV10", "program": "dft", "run_in": "G₀W₀ with spin–orbit coupling", "as_run": ["G₀W₀ from r²SCAN, by the DFT code, on the structure that r²SCAN+rVV10 relaxed in the DFT code, with the screening's full dependence on frequency and without phonons. Each band edge is then moved as spin–orbit coupling moves it in r²SCAN."], "by_quantity": ["band gap, least direct gap: G₀W₀ from r²SCAN, plus r²SCAN's shift by spin–orbit coupling"], "in_general": "One step of many-body perturbation theory corrects the band edges, usually r²SCAN's. With elements beyond Ni, each then moves as spin–orbit coupling moves it in r²SCAN. Excitons and phonons are left out. On 23 heavy-atom crystals it missed measured gaps by 0.2 eV on average and 0.9 at worst, mostly too wide. Beyond those, CsF's was 0.8 too narrow. Copper's filled d levels make gaps about 1 eV too narrow, probably partly because our basis is incomplete. The DFT code calculates the quasiparticle levels, and r²SCAN's with and without the coupling. Our own scripts extrapolate the first in plane waves and k-points, interpolate them onto the crystal's denser bands, and add the coupling's effect.", "caveats": ["No parameter was fitted to measurement, but r²SCAN is G₀W₀'s usual start here because it came nearest to measured gaps in tests, which may have included this crystal."]}, "notes": ["G₀W₀ from r²SCAN, by the DFT code, on the structure that r²SCAN+rVV10 relaxed in the DFT code, with the screening's full dependence on frequency and without phonons. Each band edge is then moved as spin–orbit coupling moves it in r²SCAN."], "structure": {"cell": {"a": 7.542, "b": 13.22, "c": 12.11, "beta": 98.49}, "sites": [["Na", "4a", 0, 0.0042, 0], ["Na", "4a", 0.1095, 0.3009, 0.633], ["Cd", "4a", 0.1692, 0.2515, 0.2906], ["Ge", "4a", 0.0483, 0.3599, 0.0106], ["Ge", "4a", 0.3589, 0.0228, 0.7623], ["Se", "4a", 0.0892, 0.0581, 0.2732], ["Se", "4a", 0.1279, 0.4333, 0.8438], ["Se", "4a", 0.3158, 0.3449, 0.1322], ["Se", "4a", 0.3433, 0.1884, 0.8182], ["Se", "4a", 0.3755, 0.2865, 0.4835], ["Se", "4a", 0.3898, 0.0034, 0.0697]], "relaxed_in": "r²SCAN+rVV10", "starting_structure": "a measured one from the Crystallography Open Database"}, "values": {"band_gap_by_G₀W₀_plus_r²SCAN's_shift_by_spin–orbit_coupling_in_eV": 2.96, "least_direct_gap_by_G₀W₀_plus_r²SCAN's_shift_by_spin–orbit_coupling_in_eV": 2.96, "excess_of_the_least_direct_gap_over_the_band_gap_by_G₀W₀_plus_r²SCAN's_shift_by_spin–orbit_coupling_in_eV": 0}, "notes_on_the_results": {"notes": ["Band gap in G₀W₀, with spin–orbit coupling: 2.96 eV, direct, at Γ. Without the coupling the band gap is 3.00 eV. The steps and the error that follow are of that gap.", "In r²SCAN without rVV10, G₀W₀'s two edge states lie 1.94 eV apart. With bare exact exchange in place of r²SCAN's exchange and correlation they would lie 8.0 eV apart, so screening takes back 5.0 eV. The quasiparticles' weights Z are 0.77 at the top and 0.79 at the bottom.", "Convergence: 12 k-points, with the screening and the empty bands cut off at 100 eV, give an unconverged 2.95 eV. Extrapolating the mesh, from 3 and 12 points, changes that by +0.02 eV. Extrapolating the basis, by runs with harder PAW files and cutoffs of up to 260 eV on a coarser mesh, and by a remainder that is fitted to higher cutoffs in small cells, changes it by +0.02 eV. The numerical error is about ±0.06 eV, mostly from the basis."], "on_the_method": {"caveats": ["The numerical error is about ±0.06 eV, mostly from the basis."], "uncertainty_of_the_calculation": {"band gap": "0.06 eV"}}}, "run_times": {"this_calculation": ["G₀W₀@r²SCAN quasiparticle energies with their ground state, 3 runs (22 atoms): from 23 s (1 k-point, 1,518 bands, 100 eV screening cutoff) to 88 s (3 k-points, 1,518 bands, 100 eV screening cutoff) on 4 vCPUs (AMD EPYC), summing to 2.9 min.", "G₀W₀@r²SCAN quasiparticle energies with their ground state, 2 runs (22 atoms): 50 s (12 k-points, 1,518 bands, 100 eV screening cutoff) and 77 s (1 k-point, 5,846 bands, 260 eV screening cutoff) on 60 vCPUs (AMD EPYC).", "G₀W₀@r²SCAN quasiparticle energies with their ground state (22 atoms, 1 k-point, 3,036 bands, 165 eV screening cutoff): 49 s on 16 vCPUs (Intel Xeon).", "r²SCAN+rVV10 single point with band energies (22 atoms, 18 k-points, bands at 4 k-points): 11 s on 16 vCPUs (AMD EPYC).", "r²SCAN+rVV10 single point with band energies (22 atoms, 18 k-points, bands at 2 k-points): 21 s on 4 vCPUs (AMD EPYC).", "r²SCAN single point (22 atoms, 18 k-points): 24 s on 4 vCPUs (AMD EPYC).", "r²SCAN single point (22 atoms, 75 k-points): 55 s on 16 vCPUs (Intel Xeon).", "r²SCAN single point with band energies (22 atoms, 18 k-points, bands at 45 k-points): 25 s on 16 vCPUs (Intel Xeon).", "r²SCAN single point with band energies, 2 runs (22 atoms, 18 k-points): 21 s (bands at 2 k-points) and 29 s (bands at 5 k-points) on 4 vCPUs (AMD EPYC).", "r²SCAN+SOC single point with band energies (22 atoms, 18 k-points, with a search for the band edges over many further k-points): 52 s on 16 vCPUs (Intel Xeon).", "Together these used 3.3 vCPU-hours."]}}